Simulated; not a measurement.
{"formula": "HoPd2Si2", "space_group": "I4/mmm", "property": "Bader charges", "method": {"name": "r²SCAN, with Bader's analysis of the density", "program": "our DFT code", "known_error": "In our tests on ten compounds of lanthanides with 4f in the core, our DFT code's charge on the lanthanide was 0.03 to 0.08 e higher than VASP's, and no other element's differed by more."}, "notes": ["A Bader charge is not an oxidation state: in a salt it's usually smaller, and in an alloy it also counts how the atoms share the space.", "Our own script averages the atoms' charges, and gives any maximum of the density on a bond between two like atoms of a non-metal or metalloid to those atoms.", "Electrons between the atoms, as in an electride, count as an atom's unless the density has a maximum there.", "The remaining notes are on the crystal's structure and ground state.", "Ho is calculated as trivalent, with its 4f electrons held in the core, so their moment and levels are left out. Its PAW file is pslibrary's, regenerated with an added f projector that was set by agreement with VASP."], "structure": {"cell": {"a": 4.118, "c": 9.902}, "sites": [["Ho", "2a", 0, 0, 0], ["Pd", "4d", 0, 0.5, 0.25], ["Si", "4e", 0, 0, 0.3835]], "relaxed_in": "r²SCAN", "starting_structure": "a calculated one from the Materials Project"}, "values": {"mean_charges_e": {"Ho": 1.7, "Pd": -0.84, "Si": -0.01}, "mean_basin_volumes_Å3": {"Ho": 15.9, "Pd": 18.6, "Si": 15.4}}, "ground_state": {"method": "r²SCAN", "program": "our DFT code", "energy_above_hull_meV_per_atom": 0, "magnetic_order_without_4f_moments": "none"}, "run_times": {"this_property": ["Our DFT code, r²SCAN single point with Bader charges (5 atoms, 1,125 k-points): 14 s on 4 vCPUs (AMD EPYC)."]}}